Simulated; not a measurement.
{"film": "amorphous In–Ga–Zn oxide (In:Ga:Zn = 5:1:3)", "defect": "an oxygen vacancy", "method": "Plane-wave PAW DFT in VASP 6.6.1, with the potentials In_d, Ga_d_GW, Zn, O and H, at 450 eV, in a periodic amorphous cell of about 72 metal atoms, made self-consistent at the one k-point (¼, ¼, ¼). Each run begins with a rough one in PBEsol, which in a charged cell gives a BRMIX warning, as it starts from neutral atoms. Every run is a single point at a structure that r²SCAN relaxed in our DFT code, in a cell that a learned potential had quenched. A defect's structure is a minimum from a search about one site. It needn't be the lowest there, nor its charge the stable one. The cell has one defect for about 100 O, and a uniform background cancels any charge. Its O are matched to the perfect film's by the least movement, which also names any vacant site, and a distance from the defect is from the nearest of that site and its H. r²SCAN and LAK are meta-GGAs, and HSE06 is a screened hybrid. A quadrupole coupling, as NMR sees it, is C_Q = eQV_zz/h, where V_zz is the largest principal value in size of the electric field gradient at the nucleus, with the atoms at rest and no spin. η is that tensor's asymmetry, from 0 to 1, and near 1 the sign of C_Q means little. Q is 2.85783 for ²H, −25.58 for ¹⁷O, 772 for ¹¹⁵In, 107 for ⁷¹Ga and 122 for ⁶⁷Zn, in mb (Pyykkö, Mol. Phys. 116, 1328, 2018), the last good to 8%. The cores are frozen, so their polarisation is left out. The atoms described are any H, any hydroxyl's O, the nearest metal to any H on metal and, where electrons are trapped, the nearby metal or pair of metals whose spheres gain most s electrons in r²SCAN. Beside an H, those must also match the metals that hold the electrons in our DFT code. If that leaves no O or no metal, the most changed one is added, which is that within 4 Å whose 1s level the defect moves most, up or down. In, Ga and Zn count as bonded to O within 2.65, 2.35 and 2.5 Å, and to H within 2.45, 2.2 and 2.25, and H to O within 1.3.", "film's_making": "The film is modelled by 6 cubic, periodic and stoichiometric cells of 168 atoms, with no surface and no hydrogen of their own. A learned potential cooled each from a melt, at 10 K/ps from 1,900 to 700 K, at no pressure. 2 more of this film's cells were dropped for beginning to crystallise. r²SCAN relaxed the cells to zero pressure, though a cube keeps a shear stress of about 1 GPa, and aged them: it put a vacancy (neutral, and +2) or a proton at each O, or a hydride beside each metal atom, relaxed, undid that and relaxed again, and kept any form that was over 0.04 eV lower with no O–O or metal–metal bond. A wider search can still find lower ones. A sputtered or ALD film isn't made so, and its structure may differ.", "known_errors": "Against PySCF's r²SCAN with all electrons in 11 small molecules, the gradients at In, Ga and Zn were on average 10 to 12% too small with the usual potentials, and 2 to 4% with semicore ones, which free the next s and p shells. With either they were about 4% too small at O, and 3% too large at H. In four cells of amorphous InGaZnO₄, semicore potentials raised In's by 10%, Ga's by 9% and Zn's by 4%. No value here is corrected for that. In five defects' cells with the usual potentials, a cutoff of 600 eV or four k-points moved an element's in r²SCAN by under 1% on average. No larger cell was tried, and no second code has repeated a film.", "lab_check": "Against seven measured couplings of Zn, Ga and O in crystalline oxides and hydroxides, r²SCAN's median miss was 20%, which misses our bar of 15%, LAK's 20% and HSE06's 18%. r²SCAN's were 20 to 26% too small at three Ga, 43% at the one Zn, and up to 17% too large at three O. With semicore potentials, which we tried afterwards, its median miss was 18%. We found none at In or H, or in a film.", "series": "Quadrupole couplings: oxygen vacancies in amorphous In–Ga–Zn oxide (In:Ga:Zn = 5:1:3)", "cell": {"name": "cell 6, site 78, from a later search", "atoms_with_no_defect": "In40 Ga8 Zn24 O96", "side_Å": 12.89, "film's_density_g/cm³": 6.31}, "charge": "+2", "metals_about_the_vacant_site_in_the_perfect_film": "In2Zn2", "atoms_within_4_Å_of_the_defect_or_described_below,_by_their_numbers_in_this_cell,_xyz_in_Å": "the vacant site: 0.00 0.00 0.00; O 150: 0.63 -1.30 1.17; In 31: -0.24 0.91 1.84; O 117: 0.90 1.36 -1.45; Zn 61: 1.39 -0.49 -1.93; In 11: -0.21 -2.54 -0.25; O 97: -1.73 -1.61 -1.26; O 115: -2.24 0.34 1.47; Zn 54: 2.31 1.54 -0.01; O 160: 1.88 0.94 1.85; Zn 51: -0.75 2.43 -1.20; O 83: 2.81 -0.32 -0.53; O 151: -0.56 2.84 0.71; Zn 67: 2.53 -0.86 1.36; In 34: -3.22 -0.24 -0.39; O 132: -2.49 1.59 -1.54; O 165: 1.28 -2.39 -1.98; O 99: -0.63 -0.57 3.63; In 7: 0.38 -2.34 3.04; O 143: -0.94 -3.45 1.79", "about_this_form": ["A wider search in r²SCAN has since found a lower form at this site and charge.", "The film doesn't go back once this defect is undone, so its changes include a lasting rearrangement."], "nuclei": [{"nucleus": "¹⁷O of atom 165", "is": "the most changed O within 4 Å", "neighbours_(and_how_many_O_each_metal_has)": "Zn at 1.90 Å (4 O), Zn at 2.01 Å (4 O), Zn at 2.03 Å (4 O), In at 2.29 Å (5 O)", "from_the_defect_Å": 3.36, "in_the_perfect_film": "Zn at 1.90 Å (4 O), Zn at 1.94 Å (4 O), Zn at 1.95 Å (4 O), In at 2.64 Å (6 O)", "moved_from_there_Å": 0.34, "in_the_perfect_film_in_r²SCAN": {"C_Q_MHz": 5.45, "η": 0.47}, "C_Q_MHz": {"r²SCAN": 4.31, "LAK": 4.01, "HSE06": 4.51}, "η": {"r²SCAN": 0.65, "LAK": 0.7, "HSE06": 0.64}}, {"nucleus": "¹¹⁵In of atom 11", "is": "the most changed metal within 4 Å", "neighbours": "O at 2.04, 2.07, 2.08, 2.29 and 2.35 Å; nearest metal Zn at 3.09 Å", "from_the_defect_Å": 2.56, "in_the_perfect_film": "O at 2.07, 2.14, 2.16, 2.16, 2.18 and 2.64 Å; nearest metal Zn at 2.93 Å", "moved_from_there_Å": 0.53, "in_the_perfect_film_in_r²SCAN": {"C_Q_MHz": 234, "η": 0.68}, "C_Q_MHz": {"r²SCAN": 257, "LAK": 257, "HSE06": 270}, "η": {"r²SCAN": 0.55, "LAK": 0.56, "HSE06": 0.56}}], "other_atoms_within_4_Å": {"columns": "the atom (and its neighbours), its distance from the defect in Å, C_Q in MHz in the perfect film in r²SCAN, the same here in r²SCAN, LAK and HSE06, and η here in r²SCAN", "rows": ["O 150 (In3Zn) 1.86 -2.40 2.61 2.58 2.66 0.85", "In 31 (6 O) 2.07 -241 -266 -264 -281 0.58", "O 117 (InZn3, was InZn2) 2.19 4.10 -0.84 -0.85 -0.96 0.19", "Zn 61 (4 O) 2.43 27.3 29.5 29.9 30.1 0.68", "O 97 (In3) 2.68 3.60 4.73 4.43 4.94 0.17", "O 115 (In3Zn) 2.70 -2.33 2.40 2.19 2.56 0.81", "Zn 54 (4 O) 2.78 19.6 28.5 28.9 28.8 0.77", "O 160 (In2Zn2) 2.80 2.18 2.19 2.07 2.35 0.79", "Zn 51 (4 O) 2.81 20.2 15.5 15.9 15.9 0.07", "O 83 (GaZn3) 2.88 1.61 -1.35 -1.29 -1.44 0.36", "O 151 (In3Zn) 2.98 2.97 -1.82 -1.75 -1.93 0.51", "Zn 67 (4 O) 3.00 -16.0 -20.7 -20.9 -21.7 0.38", "In 34 (6 O) 3.25 -171 -173 -170 -185 0.80", "O 132 (In3Zn) 3.33 -1.65 -1.88 -1.73 -2.01 0.57", "O 99 (In2Zn2) 3.72 2.65 1.12 1.03 1.21 0.43", "In 7 (5 O, was 6 O) 3.86 -159 191 190 200 0.14", "O 143 (In4, was In3Zn) 4.00 2.29 2.52 2.35 2.69 0.98"]}, "run_times": ["r²SCAN ground state, with core levels and field gradients, in VASP, 2 runs (167 to 168 atoms): 701 to 766 s each on 16 vCPUs (AMD EPYC).", "LAK ground state, with core levels and field gradients, in VASP (167 atoms): 709 s on 16 vCPUs (Intel Xeon).", "HSE06 ground state, with core levels and field gradients, in VASP (167 atoms): 2,444 s on 16 vCPUs (Intel Xeon)."]}